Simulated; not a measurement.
{"formula": "LaCu2Sb2O4Se2", "space_group": "I4/mmm", "property": "relaxed structure and formation energy", "method": {"name": "r²SCAN+rVV10", "program": "dft", "known_error": "On layered crystals in our tests, it missed measured formation enthalpies by 0.08 eV per atom and volumes by 1.9% on average. Its competing phases and elements may have used any of our builds. Put on one zero, their energies agreed within 0.13 meV per atom in nine of ten, but about one magnetic run in fifty ended in another state."}, "notes": ["A learned potential took the relaxation's first steps, and DFT finished it. No distortion of lower symmetry was looked for, except any that an order of spins or orbitals brings, so the crystal may be unstable against one.", "The values with spin–orbit coupling rest on a further run, with no atom moved. All the others leave it out.", "The hull is built from a list of measured and predicted phases of these elements, in the same method. Most of those were relaxed by a learned potential and then loosely by DFT, which in a few left the potential's cell as it was.", "In our tests the cohesive energies of 22 transition metals missed by 0.4 eV per atom on average, and a compound carries its elements' errors in proportion.", "The states at the Fermi level are averaged over about 0.1 eV.", "Our list of phases has no other structure of this formula, so none was compared."], "structure": {"cell": {"a": 3.844, "c": 24.714}, "sites": [["La", "2a", 0, 0, 0], ["Cu", "4d", 0, 0.5, 0.25], ["Sb", "4e", 0, 0, 0.3963], ["O", "8g", 0, 0.5, 0.0629], ["Se", "4e", 0, 0, 0.1891]], "relaxed_in": "r²SCAN+rVV10", "before_relaxation": {"source": "a calculated one from the Open Quantum Materials Database", "space_group": "I4/mmm", "cell": {"a": 3.859, "c": 24.741}, "sites": [["La", "2a", 0, 0, 0], ["Cu", "4d", 0, 0.5, 0.25], ["Sb", "4e", 0, 0, 0.3959], ["O", "8g", 0, 0.5, 0.0628], ["Se", "4e", 0, 0, 0.1883]]}}, "values": {"formation_energy_eV_per_atom": -1.502, "energy_above_hull_meV_per_atom": 40, "cohesive_energy_eV_per_atom": 4.67, "band_gap_eV": 0.0, "states_at_fermi_level_per_eV_per_atom": 0.2, "unenhanced_sommerfeld_coefficient_mJ_per_K2_per_mol_of_atoms": 0.47, "density_g_per_cm3": 6.65, "volume_Å3_per_atom": 16.6, "magnetic_order": "none", "formation_energy_with_spin_orbit_eV_per_atom": -1.495, "band_gap_with_spin_orbit_eV": 0.0, "states_at_fermi_level_with_spin_orbit_per_eV_per_atom": 0.2, "dimensions_of_bonding": 2, "is_polar": false, "nearest_neighbours_Å": {"Sb–O": 2.17, "Cu–Se": 2.44, "La–O": 2.47}, "neighbours": {"La": "8 O at 2.47 Å [LaO₈ cube]", "Cu": "4 Se at 2.44 Å and 4 Cu at 2.72 Å [CuSe₄ tetrahedron, angles 104 to 112°]", "Sb": "4 O at 2.17 Å and 4 Se at 3.44 Å", "O": "2 Sb at 2.17 Å (125° apart) and 2 La at 2.47 Å", "Se": "4 Cu at 2.44 Å and 4 Sb at 3.44 Å"}, "shortest_distances_of_other_pairs_Å": {"La–Sb": 3.73, "La–La": 3.84, "Sb–Sb": 3.84}, "lowest_mixture_of_other_formulas": [{"formula": "La3Sb5O12", "space_group": "I-43m", "share_of_atoms": 0.373, "formation_energy_eV_per_atom": -2.41, "structure_is_from": "the Materials Project"}, {"formula": "Cu3Se2", "space_group": "P-42_1m", "share_of_atoms": 0.245, "formation_energy_eV_per_atom": -0.182, "structure_is_from": "the Materials Project"}, {"formula": "CuSbSe2", "space_group": "Pnma", "share_of_atoms": 0.14, "formation_energy_eV_per_atom": -0.246, "structure_is_from": "the Materials Project"}, {"formula": "LaSb5O12", "space_group": "R-3m", "share_of_atoms": 0.126, "formation_energy_eV_per_atom": -1.94, "structure_is_from": "the Materials Project"}, {"formula": "La6Sb4O12Se3", "space_group": "Fd-3m", "share_of_atoms": 0.117, "formation_energy_eV_per_atom": -2.745, "structure_is_by_analogy": true}], "energy_above_that_mixture_meV_per_atom": 40}, "notes_on_the_results": {"notes": ["Through its 8 O, La shares edges with 4 La and 8 Sb. Through its 4 Se, Cu shares edges with 4 Cu and 4 Sb, and corners with 4 Cu (Cu–Se–Cu 104°) and 8 Sb. Through its 4 O and 4 Se, Sb shares faces with 4 Sb, edges with 4 La and 4 Cu, and corners with 8 Cu and 4 Sb.", "The strongest bonds, judged by their lengths, form layers, and the shortest contact between those is Sb–Se at 3.44 Å. The longer bonds between the layers would make it count as three-dimensional if all were about 0.1 Å shorter, so calling it layered says little about how firmly the layers hold.", "The formation energy is relative to double hcp La, fcc Cu, rhombohedral Sb, O₂ molecules and trigonal Se.", "No lower state came from starting with parallel or opposed spins."]}, "run_times": {"relaxation_and_ground_state": ["The learned potential PET-MAD, first guess at the structure, which DFT may not use (11 atoms): 16 s on 4 vCPUs (AMD EPYC).", "r²SCAN+rVV10 single point, 7 runs (11 atoms): from 12 s (49 k-points, spin-polarised) to 24 s (256 k-points, spin-polarised, light settings) on 4 vCPUs (AMD EPYC), summing to 2.1 min.", "r²SCAN+rVV10 single point, 3 runs (22 atoms, spin-polarised, light settings): from 14 s (128 k-points) to 20 s (196 k-points) on 16 vCPUs (AMD EPYC), summing to 49 s.", "r²SCAN+rVV10 relaxation, 2 runs (11 atoms): 9 s (200 k-points, 6 steps) and 14 s (484 k-points, 5 steps) on 16 vCPUs (AMD EPYC).", "r²SCAN+rVV10 single point with band energies (11 atoms, 256 k-points, bands at 119 k-points): 5 s on 16 vCPUs (AMD EPYC).", "r²SCAN+rVV10 single point with density of states (11 atoms, 144 k-points, 1,152-point k-mesh for the density of states): 11 s on 16 vCPUs (AMD EPYC).", "r²SCAN+rVV10+SOC single point with density of states (11 atoms, 144 k-points, 1,152-point k-mesh for the density of states): 23 s on 16 vCPUs (AMD EPYC).", "Together these used 39 vCPU-minutes."]}}